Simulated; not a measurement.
{"formula": "CuMn2CrO6", "space_group": "P1", "property": "magnetic ground state among collinear orders", "method": {"name": "r²SCAN+U (U = 3 eV on Cu, 1.7 eV on Mn and 1 eV on Cr)", "program": "dft", "known_error": "On oxides and halides with a U in our tests, it told rightly whether a magnet has a net moment or is an antiferromagnet in 158 of 184, missed measured ordered moments by 0.3 μB on average, and gave an order to 10 of 11 that really have none. Its competing phases and elements may have used any of our builds. Put on one zero, their energies agreed within 0.13 meV per atom in nine of ten, but about one magnetic run in fifty ended in another state."}, "notes": ["The moments are spins alone, and a site's is that within a sphere whose radius is about 0.4 of its atom's shortest bond.", "A label such as Mn2 counts that element's sites, in the structure's order.", "In our tests on ten oxides and oxychlorides of divalent Cu, the gap in r²SCAN with a U missed measured ones by 0.4 eV on average, and was from 1.0 too narrow to 0.4 too wide.", "Where Cu is beyond divalent, the gap and the moments can be false: r²SCAN with a U gave both to LaCuO₃, whose films are paramagnetic metals (Wang et al., arXiv:2504.07369, 2025).", "With a U, an order of the d orbitals can distort a crystal far more than it really does."], "caution": "Some of these results are doubtful; see the notes after them.", "structure": {"cell": {"a": 4.876, "b": 4.998, "c": 5.24, "alpha": 63.91, "beta": 89.06, "gamma": 62.37}, "sites": [["Cu", "1a", 0, 0, 0], ["Mn", "1a", 0.2843, 0.4409, 0.8706], ["Mn", "1a", 0.799, 0.4126, 0.3994], ["Cr", "1a", 0.4884, 0.0284, 0.4666], ["O", "1a", 0.0861, 0.2361, 0.182], ["O", "1a", 0.1865, 0.2367, 0.6734], ["O", "1a", 0.4379, 0.484, 0.1913], ["O", "1a", 0.5574, 0.5635, 0.6528], ["O", "1a", 0.7082, 0.873, 0.1991], ["O", "1a", 0.8758, 0.9474, 0.6646]], "relaxed_in": "r²SCAN+U (U = 3 eV on Cu, 1.7 eV on Mn and 1 eV on Cr)", "starting_structure": "a calculated one from the Alexandria database"}, "values": {"magnetic_order": "ferrimagnetic", "kind_of_order_is_decided_in_this_method": true, "net_moment_μB_per_formula_unit": 9.0, "magnetisation_T": 1.06, "site_moments_μB": {"Cu": -0.65, "Mn2": 2.8, "Mn1": 3.36, "Cr": 2.32, "O6": -0.06, "O4": -0.04, "O2": -0.11, "O5": -0.05, "O1": -0.1, "O3": -0.03}, "list_of_orders": [{"order": "the ground state's order (spins opposed in none of the Cr–Mn1 pairs at 2.75 Å, all of the Cu–Mn2 pairs at 2.76 Å, all of the Cu–Mn1 pairs at 2.86 Å, none of the Mn1–Mn2 pairs at 3.49 Å, all of the Cr–Cu pairs at 3.70 Å and all at 4.03 Å)", "energy_meV_per_magnetic_atom": -29}, {"order": "spins opposed in all of the Cr–Mn1 pairs at 2.75 Å, none of the Cu–Mn2 pairs at 2.76 Å, all of the Cu–Mn1 pairs at 2.86 Å, none of the Mn1–Mn2 pairs at 3.49 Å, all of the Cr–Cu pairs at 3.70 Å and none at 4.03 Å", "energy_meV_per_magnetic_atom": -16.0}, {"order": "spins opposed in none of the Cr–Mn1 pairs at 2.75 Å, all of the Cu–Mn2 pairs at 2.76 Å, none of the Cu–Mn1 pairs at 2.86 Å, none of the Mn1–Mn2 pairs at 3.49 Å, all of the Cr–Cu pairs at 3.70 Å and none at 4.03 Å", "energy_meV_per_magnetic_atom": -15.2}, {"order": "Cr opposed to Cu and Mn (spins opposed in all of the Cr–Mn1 pairs at 2.75 Å, none of the Cu–Mn2 pairs at 2.76 Å, none of the Cu–Mn1 pairs at 2.86 Å, none of the Mn1–Mn2 pairs at 3.49 Å, all of the Cr–Cu pairs at 3.70 Å and all at 4.03 Å)", "energy_meV_per_magnetic_atom": -13.5}, {"order": "spins opposed in all of the Cr–Mn1 pairs at 2.75 Å, all of the Cu–Mn2 pairs at 2.76 Å, none of the Cu–Mn1 pairs at 2.86 Å, all of the Mn1–Mn2 pairs at 3.49 Å, all of the Cr–Cu pairs at 3.70 Å and all at 4.03 Å", "energy_meV_per_magnetic_atom": -11.3}, {"order": "parallel spins", "energy_meV_per_magnetic_atom": 0}, {"order": "Cu and Cr opposed to Mn (spins opposed in all of the Cr–Mn1 pairs at 2.75 Å, all of the Cu–Mn2 pairs at 2.76 Å, all of the Cu–Mn1 pairs at 2.86 Å, none of the Mn1–Mn2 pairs at 3.49 Å, none of the Cr–Cu pairs at 3.70 Å and none at 4.03 Å)", "energy_meV_per_magnetic_atom": 7.6}]}, "ground_state": {"method": "r²SCAN+U", "program": "dft", "energy_above_hull_meV_per_atom": 34}, "notes_on_the_results": {"notes": ["By their coarse meshes of k-points, the list's energies can be several meV off.", "The crystal's relaxation began in space group R3 with 10 atoms in the primitive cell, and didn't keep that symmetry.", "Spins are parallel out to 2.74 Å, and opposed in all of the Cu–Mn2 pairs at 2.76 Å and in none of the Cr–Mn2 pairs at 2.86 Å. The pairs that O bridges at over 140° are Mn–O–Mn at 3.68 Å (144°) and 4.02 Å (141°), all parallel.", "This is the lowest state found from 64 collinear starts. The list's distances and energies, per Cu or Mn or Cr atom, are from rougher runs with fewer k-points, on the structure relaxed from parallel spins. With the two compared states relaxed and with the full k-points, this state lies 31 meV per Cu or Mn or Cr atom below parallel spins. The list leaves out further states, from −11.9 up.", "The electrons with a U may settle in several states, and this is the lowest that a search found in this cell. The orbitals with a U have less symmetry than the starting structure, and the atoms were free to follow. A run that starts from free atoms' orbitals, with high parallel spins, ends instead in a metal. That lies 34 meV per atom above the lowest state that a search of the orbitals finds, with both on a starting guess that a learned potential had relaxed and DFT hadn't."]}}